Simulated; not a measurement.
{"fragment": "cyclo[C(CHCH2)CHCHCHCHCH]", "formula": "C8H8", "face": "Ru(10-15)", "about": "Part of a network of reactions for the thermal atomic layer deposition of Ru on itself. The slab was cut from the crystal at rev-vdW-DF2's lattice (a = 2.711, c = 4.276 Å), and is 7.2 Å thick, with its lowest 50% of atoms held. It has narrow (0001) terraces, between steps of both close-packed sorts. In rev-vdW-DF2's tests of this slab with Cl, CO and an adatom, a finer k-mesh than the energies' moved an energy of adsorption by up to 0.01 eV (0.6%), a wider cell (where the site was the same) by 0.01 eV (0.6%), and more held layers by 0.13 eV (7.0%), where the percentages are of those energies' mean size.", "method": "Plane-wave PAW DFT. rev-vdW-DF2 made the structures and vibrations, from starts that learned potentials proposed, and r²SCAN+rVV10, optB88-vdW and RPBE are single points on those structures. optB88-vdW is close kin to rev-vdW-DF2, so their agreement shows little, and RPBE has no dispersion, so it binds large fragments too weakly. A star marks what is adsorbed. Each fragment is alone in its cell on a clean face, where a film that grows is crowded and rough. Energies are electronic, with no zero-point energy unless they say so. The slab is Ru80, with its lowest 40 atoms held, in a cell of 1.35 nm² by 22.5 Å, with a dipole correction. Its k-mesh is 2×2 shifted for structures and 3×3 for energies, which are extrapolated from a Gaussian smearing of 0.2 eV. Each energy had a search for lower electronic states. rev-vdW-DF2's also tested for a magnet, and the other methods have spin only where it found one. Free molecules and solids were relaxed in rev-vdW-DF2 too, in cells and meshes of their own, and each method has one cutoff for them and the slab. Atoms count as bonded within 1.22 times the sum of their covalent radii plus 0.1 Å, and hollows of different stacking aren't told apart. Wavenumbers are with the slab held still, so by the reduced mass the stretch of a bond to one of its atoms is too low, by up to about half where that atom is much the lighter.", "search": "The learned potential PET-MAD relaxed 112 starts, which were made by docking it at random sites. It then tried 96 changes to the lowest. Another learned potential relaxed 144 more starts. DFT relaxed 5 of the proposed structures.", "known_errors": ["Against 9 binding energies of H, O and small molecules on Ru, Rh and Ir, derived from measurements, the mean absolute error was 0.33 eV (29% of the mean size) in rev-vdW-DF2, 0.49 (43%) in r²SCAN+rVV10, 0.33 (29%) in optB88-vdW and 0.29 (25%) in RPBE. In rev-vdW-DF2, all of them were too strong. RPBE's error is mostly that of NH₃ and two alkanes, which it binds too weakly or not at all. In rev-vdW-DF2, 7 differences between them of over 0.2 eV (0.61 on average) were 25% off, and 100% had the right sign. So rev-vdW-DF2 missed our pass mark (0.2 eV and 25%, with differences under 50% off and 85% right in sign). Trends between faces are barely tested. No measured case had a halogen, a precursor or a large ligand, or was on Mo or a compound.", "A random 75 early fragments were searched again, about three times as hard and from another seed. In rev-vdW-DF2 that found a state over 0.1 eV lower (3% of a mean formation energy) in 6 of them, by at most 0.8 eV. The larger ones among them had had about 50 to 65 starts on PET-MAD, where later ones have 112."], "first_starts_that_became_something_else_on_PET-MAD": {"cyclo[C(CHCH2)CCHCHCHCH]* + H*": 10, "cyclo[C(CHCH2)CHCCHCHCH]* + H*": 6, "cyclo[C(CHCH2)CHCHCCHCH]* + H*": 2, "cyclo[C(CCH2)CHCHCHCHCH]* + H*": 2}, "adsorption_energy_eV": {"reaction": "cyclo[C(CHCH2)CHCHCHCHCH](g) → cyclo[C(CHCH2)CHCHCHCHCH]*", "rev-vdW-DF2": -3.92, "r²SCAN+rVV10": -4.42, "optB88-vdW": -3.67, "RPBE": -1.86, "range": "2.56 eV, 74% of their mean size (0.75 eV without RPBE)", "signs": "agree"}, "formation_energy_eV": {"reaction": "8 CH4(g) → cyclo[C(CHCH2)CHCHCHCHCH]* + 12 H2(g)", "rev-vdW-DF2": 4.99, "r²SCAN+rVV10": 5.7, "optB88-vdW": 5.11, "RPBE": 7.96, "range": "2.97 eV, 50% of their mean size (0.71 eV without RPBE)", "signs": "agree"}, "desorption": {"about": "Whole, by detailed balance with an ideal gas, assuming that every collision sticks with no barrier, on 15 sites a nm². It may react sooner. The adsorbate's atoms vibrate harmonically on a rigid slab, with imaginary modes and those under 50 cm⁻¹ raised to that, which understates the entropy of what is loosely bound.", "°C": [200, 300, 400], "rev-vdW-DF2_zero_point_change_on_adsorbing_eV": -0.05, "free_energy_of_adsorption_at_10_Pa_eV": {"rev-vdW-DF2": [-2.47, -2.17, -1.86], "r²SCAN+rVV10": [-2.98, -2.68, -2.37], "optB88-vdW": [-2.23, -1.93, -1.62], "RPBE": [-0.42, -0.11, 0.19]}, "log10_rate_constant_per_s": {"rev-vdW-DF2": [-22.5, -15.2, -10.1], "r²SCAN+rVV10": [-27.9, -19.7, -13.9], "optB88-vdW": [-19.9, -13.1, -8.3], "RPBE": [-0.5, 2.9, 5.3], "range": [27.4, 22.6, 19.2], "range_without_RPBE": [8.0, 6.6, 5.6]}}, "in_rev-vdW-DF2": {"bonded": "C to 1 Ru (×8)", "bonds_to_the_slab_Å": {"C1–Ru(s)": [2.16], "C4–Ru(s)": [2.43], "C6–Ru(s)": [2.1], "C7–Ru(s)": [2.41], "C9–Ru(s)": [2.18], "C11–Ru(s)": [2.28], "C13–Ru(s)": [2.25], "C15–Ru(s)": [2.43]}, "own_bonds_Å": {"C1–C4": 1.43, "C4–C6": 1.46, "C6–C7": 1.45, "C7–C9": 1.44, "C9–C11": 1.43, "C11–C13": 1.46, "C6–C15": 1.44, "C13–C15": 1.44}, "bader_charge_e": -0.52, "bader_charges_e": {"C1": -0.15, "C4": -0.11, "C6": -0.1, "C7": -0.1, "C9": -0.11, "C11": -0.1, "C13": -0.1, "C15": -0.11}, "work_function_eV": {"clean": 4.87, "with_it": 4.29}, "d_band_centre_of_the_bonded_atoms_when_clean_eV": -1.38, "largest_move_of_a_slab_atom_Å": 0.08, "wavenumbers_cm-1": "66 69 96 215 261 272 293 328 402 440 443 525 547 557 637 678 718 740 745 829 833 846 861 880 903 950 978 1015 1092 1102 1132 1204 1246 1320 1332 1374 1381 1416 1428 1447 2993 2998 3016 3056 3062 3075 3076 3094", "poses_and_their_eV_above_it_on_the_structures_mesh": [["C to 1 Ru (×8)", 0.0], ["C to 3 Ru; C to 1 Ru (×6)", 0.04], ["C to 1 Ru (×8)", 0.09], ["C to 2 Ru; C to 1 Ru (×6)", 0.17], ["C to 2 Ru (×2); C to 1 Ru (×5)", 0.3]], "structure_Å": "C1 0.00 0.00 2.03; H2 -0.45 -0.88 2.51; H3 1.07 0.12 2.24; C4 -0.83 1.16 1.94; H5 -1.90 1.04 2.16; C6 -0.38 2.55 1.91; C7 -1.35 3.61 1.95; H8 -2.39 3.35 2.19; C9 -0.94 4.99 2.06; H10 -1.60 5.71 2.54; C11 0.40 5.33 1.73; H12 0.78 6.32 2.00; C13 1.38 4.29 1.40; H14 2.44 4.52 1.56; C15 0.97 2.91 1.52; H16 1.76 2.15 1.57; Ru(s) -0.39 -0.09 -0.09; Ru(s) -0.76 2.60 -0.16; Ru(s) -0.98 5.35 -0.09; Ru(s) 1.28 4.21 -0.85"}, "run_times": ["a search for a fragment's poses with the learned potential PET-MAD (96 atoms): 894 s on 16 vCPUs (Intel Xeon).", "relaxations with a learned potential, and not DFT (96 atoms): 36 s on one shared H100.", "rev-vdW-DF2 relaxation of a slab, 6 runs (80 to 96 atoms): 45 to 742 s each on 16 vCPUs (AMD EPYC, Intel Xeon).", "rev-vdW-DF2 single point on a slab, with a search for lower electronic states, 4 runs (80 to 96 atoms): 29 to 1,622 s each on 16 vCPUs (AMD EPYC, Intel Xeon).", "r²SCAN+rVV10 single point on a slab, with a search for lower electronic states, 2 runs (80 to 96 atoms): 156 to 297 s each on 16 vCPUs (AMD EPYC, Intel Xeon).", "optB88-vdW single point on a slab, with a search for lower electronic states, 2 runs (80 to 96 atoms): 54 to 129 s each on 16 vCPUs (AMD EPYC).", "RPBE single point on a slab, with a search for lower electronic states, 2 runs (80 to 96 atoms): 37 to 71 s each on 16 vCPUs (AMD EPYC).", "rev-vdW-DF2 force constants of an adsorbate by finite differences in the DFT code, 3 runs (96 atoms): 869 to 2,169 s each on 16 vCPUs (AMD EPYC, Intel Xeon)."]}